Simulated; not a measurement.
{"formula": "Ba3Sn2O7", "space_group": "I4/mmm", "property": "refractive index and optical absorption", "method": {"name": "r²SCAN by independent particles, moved to HSE06's gap, without excitons, local fields, phonons or spin–orbit coupling", "program": "dft", "known_error": "In our tests on 54 crystals with direct gaps over 1.2 eV, it missed the refractive index measured below the gap by 3% on average, while Abbe numbers were about a quarter too high, and absorption near the edge was often only half the measured."}, "notes": ["The onsets share the error of HSE06's gap. In our tests on 31 oxides and halides of Zn, Cd, Ga, In, Ge, Sn or Sb, HSE06's gap was nearly always narrower than the measured one, by 0.55 eV on average.", "The remaining notes are on the crystal's structure and ground state.", "The gap in r²SCAN is typically 20 to 30% too narrow, by our tests."], "caution": "Some of these results are doubtful; see the notes after them.", "structure": {"cell": {"a": 4.148, "c": 21.563}, "sites": [["Ba", "2a", 0, 0, 0], ["Ba", "4e", 0, 0, 0.1853], ["Sn", "4e", 0, 0, 0.4038], ["O", "2b", 0, 0, 0.5], ["O", "4e", 0, 0, 0.3083], ["O", "8g", 0, 0.5, 0.0952]], "relaxed_in": "r²SCAN", "starting_structure": "a calculated one from the Open Quantum Materials Database"}, "values": {"refractive_index_at_long_wavelengths": 1.97, "electronic_permittivity": 3.87, "refractive_index_at_589_nm": 2.01, "refractive_index_at_589_nm_by_polarisation": {"across c": 2.0, "along c": 2.02}, "birefringence_at_long_wavelengths": 0.023, "birefringence_at_589_nm": 0.026, "abbe_number": 32, "onset_of_direct_absorption_at_1_per_μm_eV": 3.91, "onset_above_band_gap_eV": 0.37, "onset_of_direct_absorption_at_10_per_μm_eV": 5.82, "direct_absorption_at_589_nm_per_μm": 0, "efficiency_of_an_ideal_solar_cell_0.5_μm_thick_by_direct_absorption_percent": 0.1}, "ground_state": {"method": "r²SCAN", "program": "dft", "energy_above_hull_meV_per_atom": 0, "magnetic_order": "none"}, "notes_on_the_results": {"notes": ["Every transition is moved up by 0.92 eV, which makes the least direct gap 3.87 eV, as in HSE06. The band gap in HSE06 is 3.54 eV, and without phonons nothing is absorbed between the two.", "The transition across r²SCAN's least direct gap, at Γ, is forbidden or nearly so: its Kane energy 2|p|²/m is under 0.01 eV. The first transition at that point whose mean Kane energy is 1 eV or more lies 0.04 eV higher.", "Up to 11 eV, the mean ε₂, smoothed, has peaks of 0.87 at 4.6 eV, 5.3 at 8.8 eV and 4.5 at 10.1 eV.", "Spin–orbit coupling, which is left out, narrows the least direct gap by 0.06 eV, and may move the onsets by as much."]}, "run_times": {"this_property": ["HSE06 single point with band energies (12 atoms, 64 k-points, bands at 1 k-point): 13 min on 16 vCPUs (Intel Xeon).", "r²SCAN single point with independent-particle optics, 2 runs (12 atoms, 100 k-points): 7 s (1 k-point for the optics, 36 empty bands) and 2.4 min (54 empty bands) on 4 vCPUs (AMD EPYC).", "Together these used 3.6 vCPU-hours."]}}